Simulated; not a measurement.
{"formula": "SnS2", "space_group": "R-3m", "property": "point defect", "of": {"defect": "P on S's site", "site": ["S", "6c", 0, 0, 0.2494]}, "method": {"name": "HSE06 supercell at one k-point, with the atoms held where r²SCAN+rVV10 left them after a search in PBEsol, and corrected for its size", "program": "VASP 6.6.1, with our DFT code for the band gap and the permittivities, and pydefect 0.10.1 for the correction", "known_error": "Only two deep acceptors' levels were checked, which were 0.06 and 0.13 eV deeper than measured."}, "notes": ["Charges from +3 to −1 were calculated, in a supercell of 63 atoms whose images lie 9.7 Å apart. There, at one mean-value k-point, away from Γ, VASP relaxed 22 defect structures with PBEsol, and then, with r²SCAN+rVV10, the best at each charge that the defect held. A relaxation stops, often at its first step in the second functional, once it is predicted to gain under 4 meV more in the first or 8 meV in the second, and that gain is counted. One that runs out of steps may have up to 50 meV left. The size correction (after Kumagai and Oba) uses a static permittivity of 5.6 to 16.9 by axis. Of three sites it is on the one that is lowest at a charge of −1, by 0.00 and 0.04 eV in PBEsol. Its other charges were started only there, and on another site its levels may differ.", "The remaining notes are on the crystal's structure and ground state.", "The gap in r²SCAN+rVV10 is typically 20 to 30% too narrow, by our tests."], "caution": "Some of these results are doubtful; see the notes after them.", "values": {"host_band_gap_eV": 2.27, "stable_charges": [3, -1], "further_charges_may_be_stable": true, "transition_levels": [{"charges": "+3/-1", "above_valence_band_eV": 1.33, "below_conduction_band_eV": 0.93}]}, "structure": {"cell": {"a": 3.661, "c": 53.699}, "sites": [["Sn", "3a", 0, 0, 0], ["Sn", "6c", 0, 0, 0.4445], ["S", "6c", 0, 0, 0.1385], ["S", "6c", 0, 0, 0.2494], ["S", "6c", 0, 0, 0.3606]], "relaxed_in": "r²SCAN+rVV10", "starting_structure": "a calculated one from the Materials Cloud three-dimensional crystals database, as copied in the data set Massive Atomic Diversity"}, "ground_state": {"method": "r²SCAN+rVV10", "program": "our DFT code", "energy_above_hull_meV_per_atom": 0, "magnetic_order": "none"}, "notes_on_the_results": {"notes": ["VASP then ran HSE06 on five of the defect's structures and on the perfect cell, with the atoms held. Those are the states that were stable in r²SCAN or might become so, and the hybrid hasn't tested any other charge. The valence-band top is the perfect cell's highest level, moved by r²SCAN's step from its k-point to the true top, and the gap of 2.3 eV is HSE06's by our DFT code. These values leave out spin–orbit coupling, which hardly changes the ground state's gap.", "As the Fermi level rises through the gap, the defect's charge goes from +3 to −1. (+3/−1) lies 1.33 eV above the valence-band top and 0.93 eV below the conduction-band bottom. It takes more than one electron at once (negative U), and there the charge +2 lies 0.28 eV higher, +1 lies 0.24 eV higher and 0 lies 0.14 eV higher.", "Counting from the valence-band top, the study from r²SCAN+rVV10's energies, in the same gap, has (+3/−1) at 1.30 eV.", "At a charge of −1, it has 3 Sn at 2.56 Å, where S had 3 Sn at 2.57 Å. At a charge of +3, it has 2 S at 2.13 Å and 1 Sn at 2.70 Å, where S had 3 Sn at 2.57 Å (of which 2 Sn are now 3.32 to 4.01 Å away), and lies 1.1 Å off the site, and one S atom has moved 1.3 Å towards the defect's site.", "No charge more positive than +3 was calculated, though it may reach one, so a level may be missing. Only the nearest neighbours are listed, so longer bonds may be left out."]}, "run_times": {"this_property": ["Our DFT code, r²SCAN single point, 2 runs (9 atoms): 4 s (49 k-points) and 8 s (200 k-points) on 4 vCPUs (AMD EPYC).", "Our DFT code, r²SCAN single point with band energies, 3 runs (9 atoms): from 6 s (49 k-points, bands at 28 k-points) to 8 s (49 k-points, bands at 39 k-points) on 4 vCPUs (AMD EPYC), summing to 21 s.", "Our DFT code, HSE06 single point with band energies (9 atoms, 49 k-points, bands at 2 k-points): 26 s on 16 vCPUs (AMD EPYC).", "Our DFT code, r²SCAN DFPT Γ-point phonons, permittivity and Born charges with their ground state (9 atoms, 100 k-points, further k-points of its own for the field's response): 23 s on 16 vCPUs (AMD EPYC).", "pydefect, finite-size charge corrections, 27 runs: 2 to 5 s each on 4 vCPUs, summing to 77 s.", "Its runs, timed or not, include those on the perfect crystal, and the semilocal search for the defect's structures."]}}